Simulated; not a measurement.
{"series": "Guests making the same hops into vacancies of amorphous W₂C, in which only the guest changes", "guest": "Sb", "host": "amorphous W₂C", "what": "One Sb atom on a site of W, hopping into a vacancy of that site's element beside it. A real glass needn't diffuse by vacancies, which can close up, above all when it's warm.", "method": "Plane-wave PAW DFT in our DFT code, in neutral cells at the host's own lattice, with a Gaussian smearing of 0.1 eV and no vibrational terms. r²SCAN relaxed the atoms to about 0.025 eV/Å, and ran climbing-image elastic bands to 0.06, at the one k-point (¼, ¼, ¼) and without the program's default test that a top has only one unstable direction. Its energies are single points with a search for lower electronic states, on a shifted 2×2×2 mesh, with a smooth cutoff centred on 510 eV, and are extrapolated to no smearing. PBEsol and RPBE have the same structures, scaled to the host's volume in that functional, with no relaxation or search of their own, so a very low barrier can come out negative. They start from r²SCAN's state, or for a foreign guest from V to Ni afresh, with a moment on it.", "search": "The learned potential PET-MAD-S 1.6 tried 24 random vacancies, each with up to three of its nearest like atoms. 24 stayed open at both ends of a hop with a barrier, and each took its easiest such hop. r²SCAN ran 12 of them for the host's own atom, and these are among those that it confirmed. So they aren't a fair sample of all its sites, and probably favour that atom over a guest. A guest starts from that atom's band. The potential also relaxed three bowed paths for it, and r²SCAN ran the lowest that went another way, if that was about as low. Other neighbours' hops, and the vacancy's way back round the guest, weren't tried.", "definitions": "The substitution energy is that of exchanging a host atom for the guest, with both elements as reservoirs. It and the binding count from any lower state to which the host relaxed once its atom was put back (host_settled_by_eV). A vacancy's formation energy is against its own element too. The binding is positive where the guest makes the vacancy cheaper to form. The barrier is the path's top over its start. The activation over the host's own atom is the guest's barrier, less that atom's on the same hop and less the binding. An element's reference is its crystal, relaxed in each functional: rhombohedral Sb; body-centred cubic W. A rate is (kT/h) exp(−barrier/kT), with that prefactor assumed, for a guest that is already at the start. It ignores the hop back, and so is no rate of diffusion. Neighbours lie within 0.45 Å of the sum of the two covalent radii. Charges and volumes are Bader's, and are null where the program warned of unstable basins at or beside the guest, and for Be, whose charges proved erratic. Moments are Hirshfeld's, and in a host that is otherwise no magnet a small one on the cell alone may be an artefact. atoms_near lists those within 3.6 Å of the guest, by their x, y and z from it in Å. band is at the one k-point, and gives each image's distance of the guest from its start in Å, and its energy in eV. Of the other bands, an unfinished one was usually stopped as too high, so its top is no saddle, and one to no well ends under 0.05 eV below its top. band's_warnings are the program's own codes. estimated_change_at_a_relaxed_volume_eV comes from the pressures and the bulk modulus, and isn't included in any value.", "lab_check": "This sort of host hasn't been checked. In metallic glasses, changes between guests in the main method's mean activation over the host's own atom missed those in measured activation energies of diffusion by 105% of their size.", "known_errors": "Sites differ, and one guest's barriers in one host scatter by a median 60% of their mean. A missed path leaves a barrier too high. Twice as many bowed paths from another seed moved 48 barriers by a mean of 0.000 eV (0.0% of their mean size). Going from the one k-point to the mesh moved 1309 barriers of voids and vacancies by a mean of 0.05 eV (5% of their mean size), and a 3×3×3 mesh then moved 16 voids' barriers by a mean of 0.02 eV (1% of their mean size). VASP's r²SCAN, on the same structures, differed from 23 barriers by a mean of 0.005 eV (0.5% of their mean size). The test of a top's order left 13 voids' barriers unchanged, 12 of them in metallic glasses. Three more, in trial cells of nitrides, gave no comparison, as the repeat found a lower start. No larger cell was tried.", "the_host": {"cells": "3 periodic cells with no surface, chosen from four or five for a low energy and no strong Bragg peak, though so small a cell can be partly ordered or demixed. Learned potentials quenched them from the melt (NEP89, under 1 GPa, at about 200 and 800 K/ps). The learned PET-MAD-S 1.6 annealed each briefly and kept whichever of 510 or more local disturbances, swaps of unlike atoms among them, lowered it, and r²SCAN relaxed it to about zero stress. Such a glass can still settle further, and a deposited film can be more porous, less pure or crystalline.", "atoms_in_a_cell": {"C": 36, "W": 72}, "in_r²SCAN_without_spin": {"density_g_cm3": 16.52, "one_cell's_rough_bulk_modulus_GPa": 310, "states_at_the_Fermi_level_per_eV_and_atom": 0.44, "mean_Bader_charges_e": {"C": -1.6, "W": 0.8}}}, "over_the_hops": {"on_W_sites": {"substitution_energy_eV": {"count": 4, "mean": {"r²SCAN": 2.36, "PBEsol": 2.27, "RPBE": 2.3}, "r²SCAN's_range": [2.06, 2.89], "r²SCAN's_standard_error": 0.19, "methods'_agreement_beyond_0.05_eV": {"on_each_member's_sign": {"agree": 4, "disagree": 0}, "on_each_pair's_order": {"agree": 5, "disagree": 1}}}, "binding_to_the_vacancy_eV": {"count": 2, "mean": {"r²SCAN": 0.06, "PBEsol": 0.1, "RPBE": 0.06}, "r²SCAN's_range": [-0.69, 0.81], "r²SCAN's_standard_error": 0.75, "methods'_agreement_beyond_0.05_eV": {"on_each_member's_sign": {"agree": 2, "disagree": 0}, "on_each_pair's_order": {"agree": 1, "disagree": 0}}}, "barrier_eV": {"count": 1, "mean": {"r²SCAN": 0.86, "PBEsol": 0.7, "RPBE": 0.78}, "methods'_agreement_beyond_0.05_eV": {"on_each_member's_sign": {"agree": 1, "disagree": 0}}}, "activation_over_the_host's_own_atom_eV": {"count": 1, "mean": {"r²SCAN": 0.53, "PBEsol": 0.3, "RPBE": 0.34}, "methods'_agreement_beyond_0.05_eV": {"on_each_member's_sign": {"agree": 1, "disagree": 0}}}}}, "hops": [{"hop": 1, "cell": 2, "between_sites_of": "W", "no_barrier": "From both sites the guest relaxed to within 1 Å of one place, so it makes no hop between them.", "left_the_site": "With no vacancy beside it, the guest slid 1.1 Å off the site.", "doubts": ["At the start, the guest lies over 1 Å from its place in the hop of the host's own atom."], "substitution_energy_eV": {"r²SCAN": 2.06, "PBEsol": 1.99, "RPBE": 1.91}, "binding_to_the_vacancy_eV": {"r²SCAN": 0.81, "PBEsol": 0.74, "RPBE": 0.65}, "barrier_of_the_host's_own_atom_eV": {"r²SCAN": 1.32, "PBEsol": 1.24, "RPBE": 1.26}, "vacancy's_formation_energy_with_no_guest_eV": {"r²SCAN": 1.78, "PBEsol": 2.27, "RPBE": 1.76}, "in_r²SCAN": {"with_no_vacancy": {"distance_from_the_site_Å": 1.1, "neighbours": {"W": {"count": 10, "shortest_Å": 2.69, "mean_Å": 3.07}}, "charge_e": 0.13, "volume_Å³": 19.7, "moment_μB": 0.0}, "at_the_start": {"neighbours": {"W": {"count": 7, "shortest_Å": 2.82, "mean_Å": 3.0}}, "charge_e": 0.05, "volume_Å³": 22.5, "moment_μB": 0.0, "atoms_near": "C -0.79 2.26 -1.39; W 1.03 -2.62 -0.04; W -0.96 -1.80 1.97; W -2.63 -1.04 -0.37; W 1.00 -0.32 2.71; W 1.19 2.55 -1.00; C 2.36 -1.07 -1.62; C -1.45 -2.70 0.22; C 0.14 1.72 2.58; W 2.03 1.88 1.50; C 2.84 -0.01 1.48; W -2.63 1.30 -1.79"}}}, {"hop": 2, "cell": 2, "between_sites_of": "W", "barrier_eV": {"r²SCAN": 0.86, "PBEsol": 0.7, "RPBE": 0.78}, "end_over_start_eV": {"r²SCAN": -0.36, "PBEsol": -0.31, "RPBE": -0.22}, "substitution_energy_eV": {"r²SCAN": 2.38, "PBEsol": 2.33, "RPBE": 2.35}, "binding_to_the_vacancy_eV": {"r²SCAN": -0.69, "PBEsol": -0.55, "RPBE": -0.53}, "activation_over_the_host's_own_atom_eV": {"r²SCAN": 0.53, "PBEsol": 0.3, "RPBE": 0.34}, "barrier_of_the_host's_own_atom_eV": {"r²SCAN": 1.02, "PBEsol": 0.95, "RPBE": 0.97}, "vacancy's_formation_energy_with_no_guest_eV": {"r²SCAN": -0.14, "PBEsol": 0.26, "RPBE": -0.09}, "log10_of_the_hop's_rate_per_s": {"100 °C": {"r²SCAN": 1.3, "PBEsol": 3.5, "RPBE": 2.4, "spread": 2.2}, "400 °C": {"r²SCAN": 6.7, "PBEsol": 7.9, "RPBE": 7.3, "spread": 1.2}}, "in_r²SCAN": {"with_no_vacancy": {"distance_from_the_site_Å": 0.6, "neighbours": {"C": {"count": 1, "shortest_Å": 2.54, "mean_Å": 2.54}, "W": {"count": 9, "shortest_Å": 2.62, "mean_Å": 2.78}}, "charge_e": -0.23, "volume_Å³": 17.5, "moment_μB": 0.0}, "at_the_start": {"neighbours": {"C": {"count": 1, "shortest_Å": 2.42, "mean_Å": 2.42}, "W": {"count": 9, "shortest_Å": 2.64, "mean_Å": 2.9}}, "charge_e": 0.02, "volume_Å³": 18.8, "moment_μB": 0.0, "atoms_near": "C 2.39 0.36 0.03; W 0.98 -0.86 2.30; C -2.36 -1.23 -0.55; W 1.80 0.57 -1.99; W -0.51 2.47 -1.08; C 0.79 -1.32 -2.30; W -1.19 -0.55 -2.45; C -0.50 -2.29 1.60; W -1.18 1.70 1.95; W -2.81 0.77 -0.40; W 1.79 2.41 0.61; W -2.41 -1.29 1.62; W -1.14 -3.00 -0.34; C -0.12 3.21 0.99"}, "at_the_top": {"neighbours": {"C": {"count": 3, "shortest_Å": 2.23, "mean_Å": 2.4}, "W": {"count": 6, "shortest_Å": 2.61, "mean_Å": 2.93}}, "charge_e": 0.63, "volume_Å³": 17.8, "moment_μB": 0.0, "atoms_near": "C 0.40 -0.23 -2.18; C 1.93 1.42 0.34; C -0.84 -1.23 2.08; W 0.43 0.58 2.50; W -1.50 -2.22 0.08; C -2.66 -0.21 -0.31; W 1.35 1.68 -1.69; W -1.60 0.63 -2.27; W -2.71 -0.27 1.83; W 0.77 -2.71 1.91; W 2.26 -1.19 -2.36; W -0.53 -2.11 -2.73"}, "moving_most_across_the_top": "the guest", "at_the_end": {"neighbours": {"C": {"count": 2, "shortest_Å": 2.32, "mean_Å": 2.37}, "W": {"count": 8, "shortest_Å": 2.75, "mean_Å": 2.89}}, "charge_e": 0.21, "volume_Å³": 18.4, "moment_μB": 0.0}, "jump_Å": 2.41, "neighbours_left_behind": 6, "other_atoms_that_moved_over_1_Å": [], "band": [[0.0, 0.0], [0.3, 0.18], [0.7, 0.61], [1.2, 0.82], [1.5, 0.7], [1.9, 0.22], [2.2, -0.25], [2.4, -0.38], [2.4, -0.42]], "moved_with_spin": false, "rise_in_the_cell's_pressure_from_start_to_top_GPa": -0.55, "estimated_change_at_a_relaxed_volume_eV": {"barrier": 0.01}}}, {"hop": 3, "cell": 3, "between_sites_of": "W", "no_barrier": "From both sites the guest relaxed to within 1 Å of one place, so it makes no hop between them.", "no_binding": "The guest's places with and without the vacancy are 1.5 Å apart, so the difference between two sites might count as binding.", "substitution_energy_eV": {"r²SCAN": 2.11, "PBEsol": 1.92, "RPBE": 2.08}, "barrier_of_the_host's_own_atom_eV": {"r²SCAN": 0.36, "PBEsol": 0.34, "RPBE": 0.36}, "vacancy's_formation_energy_with_no_guest_eV": {"r²SCAN": 1.84, "PBEsol": 2.07, "RPBE": 1.82}, "in_r²SCAN": {"with_no_vacancy": {"distance_from_the_site_Å": 0.1, "neighbours": {"C": {"count": 2, "shortest_Å": 2.3, "mean_Å": 2.34}, "W": {"count": 10, "shortest_Å": 2.58, "mean_Å": 3.0}}, "charge_e": 0.28, "volume_Å³": 18.1, "moment_μB": 0.0}, "at_the_start": {"neighbours": {"W": {"count": 10, "shortest_Å": 2.9, "mean_Å": 3.16}}, "charge_e": 0.13, "volume_Å³": 21.9, "moment_μB": 0.0, "atoms_near": "C -1.70 2.09 0.47; C 2.32 1.04 1.32; W 2.36 -1.07 1.29; W -2.08 -1.84 0.92; W -0.12 -0.98 2.89; C 0.03 -0.73 -2.96; W -1.89 0.98 2.20; W 2.88 1.01 -0.68; W -3.03 0.66 -0.43; C 1.82 -2.54 -0.18; W -1.07 -2.24 -2.04; C -2.76 -1.40 -1.00; W -1.21 1.02 -2.87; W 1.26 2.73 -1.63; W 0.06 -3.40 0.58"}}}, {"hop": 4, "cell": 3, "between_sites_of": "W", "no_barrier": "From both sites the guest relaxed to within 1 Å of one place, so it makes no hop between them.", "no_binding": "The guest's places with and without the vacancy are 2.3 Å apart, so the difference between two sites would count as binding.", "doubts": ["At the start, the guest lies over 1 Å from its place in the hop of the host's own atom."], "substitution_energy_eV": {"r²SCAN": 2.89, "PBEsol": 2.84, "RPBE": 2.87}, "barrier_of_the_host's_own_atom_eV": {"r²SCAN": 0.66, "PBEsol": 0.6, "RPBE": 0.65}, "vacancy's_formation_energy_with_no_guest_eV": {"r²SCAN": 0.94, "PBEsol": 1.28, "RPBE": 0.91}, "in_r²SCAN": {"with_no_vacancy": {"distance_from_the_site_Å": 0.4, "neighbours": {"C": {"count": 2, "shortest_Å": 2.43, "mean_Å": 2.49}, "W": {"count": 11, "shortest_Å": 2.64, "mean_Å": 2.99}}, "charge_e": 0.23, "volume_Å³": 17.3, "moment_μB": 0.0}, "at_the_start": {"neighbours": {"C": {"count": 2, "shortest_Å": 2.16, "mean_Å": 2.26}, "W": {"count": 8, "shortest_Å": 2.65, "mean_Å": 2.96}}, "charge_e": 0.37, "volume_Å³": 19.2, "moment_μB": 0.0, "atoms_near": "C 0.65 -1.62 1.27; C -1.21 0.35 -2.00; W 1.71 1.99 0.37; W -2.24 -1.29 -0.87; W -0.99 1.90 1.77; W 1.19 -0.09 2.74; W 0.84 -2.84 -0.54; C 2.28 1.33 -1.55; W 0.37 1.69 -2.54; W -0.29 -1.29 -2.86; C 1.05 2.01 2.40; W -1.18 -2.51 1.80; C -1.27 -3.04 -0.28; W -2.38 2.03 -1.76"}}}], "run_times": ["r²SCAN relaxations and elastic bands in our DFT code, for a hop into a vacancy, 4 runs (107 atoms): 27 to 54 s each on one H200.", "searches for lower electronic states, and single points in r²SCAN, PBEsol and RPBE, in our DFT code, 7 runs (107 to 108 atoms): 27 to 97 s each on one H200.", "a search for paths on the learned potential PET-MAD-S 1.6, 4 runs (107 atoms): 34 to 559 s each on 4 vCPUs (Intel Xeon).", "r²SCAN relaxations and elastic bands in our DFT code, for a hop into a vacancy, 4 runs (107 atoms): 15 to 48 s each on one H100.", "searches for lower electronic states, and single points in r²SCAN, PBEsol and RPBE, in our DFT code, 8 runs (107 to 108 atoms): 28 to 86 s each on one H100.", "r²SCAN relaxations in our DFT code, of a guest on the host's site, 4 runs (108 atoms): 119 to 224 s each on 8 vCPUs (AMD EPYC 9755).", "r²SCAN relaxation of an element's crystal in our DFT code, 2 runs (1 to 2 atoms): 9 to 18 s each on 8 vCPUs (AMD EPYC).", "PBEsol relaxation of an element's crystal in our DFT code, 2 runs (1 to 2 atoms): 7 to 12 s each on 8 vCPUs (AMD EPYC).", "RPBE relaxation of an element's crystal in our DFT code, 2 runs (1 to 2 atoms): 8 to 16 s each on 8 vCPUs (AMD EPYC)."]}